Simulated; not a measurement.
{"material": "amorphous SiO₂/largely crystalline HfO₂ with an oxide layer of 75% Sr and 25% Lu", "family": "dipole layers between amorphous silica and largely crystalline hafnia", "design": {"dopant": "Sr", "codopant": "Lu", "share": 25}, "added_cations_1e14_per_cm2": {"Lu": 1.81, "Sr": 5.44}, "method": "Learned potentials made this structure. NEP89 quenched the two films, and PET-MAD relaxed them, and then, with every mass set to 25 u, melted the middle of the stack at 5000 K, held it at 3200 K for 4.5 ps, cooled it to 1400 K in 9 ps and then to 100 K, and relaxed it. r²SCAN at 500 eV (PAW, Γ point, dipole correction) then relaxed it for up to 12 steps, towards 0.12 eV/Å. Atoms tagged 0 stayed where the potentials put them, and those tagged 2 moved as one body. The undoped stacks' and crystalline oxides' values were calculated beforehand in the DFT code, with the same PAW files. A threshold shift is the vacuum step of a blank, which is the same stack with a layer of HfO₂, less this stack's.", "check_against_measurements": "This method missed its check: for six elements, differences between mean shifts were 0.32 V off, where 0.25 was allowed and predicting no change gives 0.44. That supports a large change's direction, and not its size. The other quantities are unchecked. No measured shift was compared for Lu. Measured with Sr alone, in other stacks: the most negative of five caps of unknown dose (Kirsch et al., Applied Physics Letters, 2008), whose shifts were 0.25 to 0.6 V in size (Sivasubramani et al., VLSI Symposium 2007).", "limits": "There is no silicon channel, gate metal or fixed charge, and the layer was put at the interface by hand. The potentials have no explicit long-range electrostatics. PET-MAD's energies favour large dipoles more than r²SCAN's do, so it probably exaggerates differences between layers. The slab's free faces can set its gap. The melt's height is fixed by an assumed volume for each oxide, which the added thickness mostly repeats.", "note": "This is one small glass. Its step scatters from glass to glass by 0.6 to 1.2 V, depending on the layer, so only the mean of many is a prediction. A state's shares are as the DFT code divides it among the atoms, and another division would give other shares.", "zero_of_the_shifts": "The blank only adds HfO₂ to HfO₂, which should shift nothing, yet its vacuum step lies 0.26 ± 0.05 V from that of the stack with no layer, for an unknown cause. So the zero of these shifts is unsure by about that much, and those from the blank were mostly more negative than the measured ones.", "threshold_shift_of_all_cells_V": {"mean": -1.041, "standard_error": 0.085, "cells": 128, "mean_from_the_stack_with_no_layer": -0.776}, "r2SCAN": {"vacuum_step_hafnia_less_silica_eV": 0.105, "slab_gap_eV": 3.892, "highest_filled_state_shares": {"Si": 0.0, "O": 0.95, "Hf": 0.05, "Sr": 0.0, "Lu": 0.0}, "lowest_empty_state_shares": {"Si": 0.19, "O": 0.7, "Hf": 0.02, "Sr": 0.07, "Lu": 0.01}, "threshold_shift_V": -1.71, "largest_force_left_eV_per_angstrom": 0.115, "dopants": {"Lu": {"effective_coordination_number": 4.98, "oxygen_bond_angstrom": 2.172, "share_of_its_oxygens_on_Si": 0.5, "share_of_its_oxygens_on_Hf": 0.6}, "Sr": {"effective_coordination_number": 5.44, "oxygen_bond_angstrom": 2.529, "share_of_its_oxygens_on_Si": 0.54, "share_of_its_oxygens_on_Hf": 0.65}}, "Si_O_Si_bridges": 40, "oxygens_on_one_Si": 16, "O_O_bonds": 0}, "structure_from_the_learned_potentials": {"cell_angstrom": [10.5, 10.5, 29.0], "elements": "Si Si O O Si O O Si O Si Si Si O O O O Si Si O O O O Si O O O O O Si O Si O O O O O Si O Si O Si O O O O O O O O O Si O Si Si Si Si O Si O O O O O Si Si O O O O O O Si O Hf O Hf O O O O O O O O O Hf O Hf Hf O O O O O O Hf Hf O Hf Hf O O O O O O Hf Hf O Hf Hf Hf O O Hf O Hf O O Hf O Hf O O Hf Hf O Hf O O O O O O Hf O O O O Hf O Hf O O O Sr Lu Sr O O Sr Sr O O Lu O Sr O Sr O O", "tags": "01100001000110100010110101011010010101101011100000010111000111101101010122212111112121121221121211112112222111212221222222221211222111221122111111111111111111111", "positions_angstrom": [[4.136, 7.156, 6.288], [7.389, 9.473, 11.864], [10.371, 0.802, 15.677], [8.192, 3.64, 8.607], [0.783, 10.255, 5.94], [3.46, 0.611, 8.973], [5.888, 6.121, 8.507], [3.968, 6.137, 11.589], [10.328, 5.417, 7.885], [1.398, 2.364, 6.434], [1.23, 7.497, 5.86], [4.237, 6.385, 14.642], [10.298, 6.91, 11.871], [1.045, 3.868, 6.01], [6.258, 1.621, 12.866], [9.166, 0.664, 8.806], [3.33, 0.616, 7.365], [4.938, 7.411, 8.904], [5.536, 5.697, 15.206], [4.761, 0.127, 6.826], [2.527, 1.196, 15.9], [8.48, 6.851, 16.314], [5.347, 4.935, 7.485], [3.105, 0.569, 11.648], [4.253, 4.158, 8.394], [5.936, 9.253, 12.522], [7.31, 9.97, 7.042], [1.348, 6.528, 9.786], [9.004, 6.918, 10.826], [4.71, 5.647, 6.169], [8.65, 3.775, 10.139], [0.608, 2.029, 7.815], [0.932, 1.259, 5.305], [1.033, 0.889, 10.142], [3.703, 7.352, 7.847], [4.513, 4.721, 11.06], [5.804, 9.42, 7.11], [5.453, 2.385, 10.286], [9.64, 5.746, 16.328], [8.168, 1.87, 6.66], [10.42, 1.645, 9.213], [9.794, 10.191, 6.537], [8.337, 9.922, 13.142], [7.759, 2.93, 11.163], [2.355, 5.997, 11.943], [0.265, 6.257, 5.416], [1.03, 7.616, 7.489], [5.348, 8.243, 6.042], [2.071, 10.156, 6.959], [5.714, 8.797, 8.614], [7.937, 3.423, 7.033], [10.076, 2.966, 10.118], [8.584, 0.428, 7.284], [2.672, 1.197, 10.264], [4.321, 3.521, 9.943], [1.342, 7.129, 11.29], [6.418, 3.913, 6.856], [10.377, 4.962, 6.323], [2.784, 7.264, 5.432], [4.381, 7.269, 10.459], [2.876, 2.822, 10.197], [8.644, 5.327, 10.674], [1.087, 2.304, 13.866], [0.256, 6.779, 8.654], [6.62, 1.771, 11.316], [7.912, 8.019, 11.266], [2.973, 2.084, 6.736], [9.481, 7.459, 9.364], [0.846, 8.879, 5.089], [1.862, 8.593, 11.516], [8.918, 4.305, 6.078], [1.092, 1.856, 15.426], [3.494, 0.3, 23.847], [10.114, 7.297, 22.383], [5.98, 2.048, 22.083], [8.843, 5.554, 19.728], [5.978, 5.547, 22.09], [1.625, 8.872, 16.823], [9.423, 4.638, 15.196], [6.549, 1.285, 15.89], [2.311, 3.981, 19.93], [4.275, 0.321, 20.226], [0.729, 9.046, 22.091], [7.16, 4.328, 17.182], [0.727, 5.548, 22.096], [0.908, 3.624, 18.457], [9.811, 2.277, 18.16], [2.201, 2.048, 23.475], [6.608, 10.367, 17.424], [8.743, 3.796, 23.852], [8.704, 2.053, 21.887], [2.258, 5.18, 17.806], [9.5, 0.217, 20.202], [3.456, 2.055, 21.891], [7.137, 1.632, 18.591], [10.114, 3.797, 22.38], [3.116, 9.804, 15.765], [4.528, 2.377, 18.098], [6.448, 0.085, 14.268], [8.716, 2.112, 19.774], [5.979, 9.046, 22.088], [4.787, 3.816, 20.28], [7.577, 3.91, 19.946], [3.455, 9.045, 21.894], [3.492, 3.797, 23.849], [8.701, 5.546, 21.895], [2.2, 5.546, 23.48], [4.395, 8.965, 19.444], [4.813, 7.196, 20.313], [8.326, 8.768, 19.715], [2.2, 9.046, 23.478], [2.254, 6.926, 16.789], [8.743, 0.3, 23.842], [8.741, 7.297, 23.853], [7.449, 9.046, 23.476], [7.562, 6.896, 19.007], [10.117, 0.298, 22.374], [6.302, 3.796, 23.901], [3.452, 5.546, 21.893], [7.451, 2.048, 23.472], [3.491, 7.296, 23.848], [4.867, 0.298, 22.377], [6.304, 0.299, 23.901], [1.052, 3.796, 23.907], [3.448, 2.181, 19.783], [7.449, 5.546, 23.478], [4.95, 5.28, 18.148], [6.084, 3.541, 18.642], [1.054, 0.298, 23.901], [1.051, 7.299, 23.911], [6.301, 7.298, 23.904], [8.597, 9.585, 17.903], [1.82, 1.794, 18.785], [6.408, 9.329, 19.306], [4.863, 3.797, 22.376], [8.703, 9.043, 21.893], [10.093, 3.808, 20.203], [4.545, 10.24, 14.411], [0.729, 2.049, 22.088], [4.864, 7.295, 22.377], [9.886, 5.191, 17.898], [3.567, 5.612, 19.561], [3.005, 7.502, 18.656], [0.487, 6.586, 15.875], [9.79, 7.332, 20.228], [3.795, 3.447, 16.112], [3.706, 9.314, 12.61], [9.444, 8.887, 15.539], [2.109, 9.46, 14.071], [7.227, 0.282, 10.845], [0.874, 4.725, 13.857], [8.537, 2.658, 16.123], [6.973, 9.259, 15.76], [4.442, 6.792, 13.022], [6.556, 6.307, 16.985], [4.603, 9.705, 17.486], [0.423, 0.054, 18.15], [1.12, 3.229, 16.336], [0.609, 0.206, 12.662], [3.81, 7.686, 15.581], [2.922, 5.473, 14.938]]}, "structure_after_r2SCAN": {"cell_angstrom": [10.5, 10.5, 29.0], "elements": "Si Si O O Si O O Si O Si Si Si O O O O Si Si O O O O Si O O O O O Si O Si O O O O O Si O Si O Si O O O O O O O O O Si O Si Si Si Si O Si O O O O O Si Si O O O O O O Si O Hf O Hf O O O O O O O O O Hf O Hf Hf O O O O O O Hf Hf O Hf Hf O O O O O O Hf Hf O Hf Hf Hf O O Hf O Hf O O Hf O Hf O O Hf Hf O Hf O O O O O O Hf O O O O Hf O Hf O O O Sr Lu Sr O O Sr Sr O O Lu O Sr O Sr O O", "tags": "01100001000110100010110101011010010101101011100000010111000111101101010122212111112121121221121211112112222111212221222222221211222111221122111111111111111111111", "positions_angstrom": [[4.136, 7.156, 6.288], [7.356, 9.481, 11.775], [10.313, 0.726, 15.485], [8.192, 3.64, 8.607], [0.783, 10.255, 5.94], [3.46, 0.611, 8.973], [5.888, 6.121, 8.507], [3.944, 6.129, 11.568], [10.328, 5.417, 7.885], [1.398, 2.364, 6.434], [1.23, 7.497, 5.86], [4.181, 6.324, 14.58], [10.28, 6.944, 11.835], [1.045, 3.868, 6.01], [6.214, 1.625, 12.807], [9.166, 0.664, 8.806], [3.33, 0.616, 7.365], [4.938, 7.411, 8.904], [5.436, 5.5, 15.061], [4.761, 0.127, 6.826], [2.458, 1.116, 15.754], [8.339, 6.751, 16.144], [5.347, 4.935, 7.485], [3.091, 0.569, 11.638], [4.253, 4.158, 8.394], [5.896, 9.24, 12.388], [7.31, 9.97, 7.042], [1.328, 6.455, 9.774], [8.987, 6.931, 10.792], [4.71, 5.647, 6.169], [8.652, 3.779, 10.136], [0.608, 2.029, 7.815], [0.932, 1.259, 5.305], [1.024, 0.878, 10.125], [3.703, 7.352, 7.847], [4.49, 4.713, 11.05], [5.804, 9.42, 7.11], [5.462, 2.4, 10.228], [9.515, 5.664, 16.172], [8.168, 1.87, 6.66], [10.418, 1.65, 9.214], [9.794, 10.191, 6.537], [8.296, 9.921, 13.048], [7.759, 2.936, 11.157], [2.334, 6.005, 11.925], [0.265, 6.257, 5.416], [1.03, 7.616, 7.489], [5.348, 8.243, 6.042], [2.071, 10.156, 6.959], [5.714, 8.797, 8.614], [7.937, 3.423, 7.033], [10.08, 2.978, 10.106], [8.584, 0.428, 7.284], [2.657, 1.194, 10.263], [4.308, 3.515, 9.933], [1.327, 7.121, 11.253], [6.418, 3.913, 6.856], [10.377, 4.962, 6.323], [2.784, 7.264, 5.432], [4.37, 7.262, 10.442], [2.864, 2.817, 10.176], [8.645, 5.339, 10.635], [1.064, 2.242, 13.72], [0.256, 6.779, 8.654], [6.609, 1.778, 11.274], [7.876, 8.017, 11.192], [2.973, 2.084, 6.736], [9.488, 7.483, 9.337], [0.846, 8.879, 5.089], [1.854, 8.59, 11.368], [8.918, 4.305, 6.078], [1.035, 1.79, 15.279], [3.363, 0.196, 23.686], [9.983, 7.194, 22.223], [5.849, 1.944, 21.923], [8.715, 5.446, 19.572], [5.846, 5.444, 21.93], [1.543, 8.808, 16.664], [9.319, 4.569, 15.021], [6.469, 1.225, 15.788], [2.203, 3.875, 19.77], [4.166, 0.222, 20.064], [0.597, 8.942, 21.93], [7.046, 4.231, 17.042], [0.595, 5.445, 21.936], [0.798, 3.54, 18.318], [9.7, 2.176, 17.998], [2.07, 1.945, 23.315], [6.521, 10.282, 17.318], [8.611, 3.693, 23.691], [8.572, 1.95, 21.727], [2.086, 5.148, 17.693], [9.389, 0.112, 20.041], [3.325, 1.951, 21.731], [7.023, 1.523, 18.476], [9.982, 3.694, 22.22], [3.081, 9.731, 15.679], [4.424, 2.268, 17.939], [6.384, 0.042, 14.186], [8.614, 2.016, 19.621], [5.847, 8.943, 21.927], [4.669, 3.719, 20.116], [7.465, 3.803, 19.795], [3.323, 8.942, 21.734], [3.361, 3.694, 23.689], [8.569, 5.443, 21.734], [2.069, 5.443, 23.319], [4.295, 8.86, 19.313], [4.699, 7.076, 20.152], [8.233, 8.669, 19.575], [2.068, 8.942, 23.318], [2.156, 6.855, 16.648], [8.611, 0.197, 23.681], [8.61, 7.194, 23.693], [7.318, 8.942, 23.315], [7.444, 6.785, 18.845], [9.986, 0.194, 22.214], [6.17, 3.693, 23.74], [3.32, 5.443, 21.733], [7.32, 1.945, 23.311], [3.36, 7.193, 23.688], [4.735, 0.195, 22.216], [6.172, 0.196, 23.74], [0.92, 3.692, 23.746], [3.336, 2.079, 19.621], [7.318, 5.443, 23.318], [4.804, 5.158, 17.974], [5.973, 3.436, 18.502], [0.922, 0.195, 23.741], [0.92, 7.196, 23.75], [6.17, 7.194, 23.743], [8.504, 9.491, 17.756], [1.713, 1.704, 18.612], [6.314, 9.213, 19.161], [4.732, 3.694, 22.215], [8.572, 8.94, 21.732], [9.982, 3.715, 20.035], [4.484, 10.2, 14.304], [0.598, 1.946, 21.927], [4.732, 7.192, 22.217], [9.741, 5.078, 17.724], [3.44, 5.52, 19.414], [2.913, 7.44, 18.498], [0.363, 6.518, 15.751], [9.671, 7.223, 20.062], [3.733, 3.379, 15.968], [3.687, 9.265, 12.516], [9.348, 8.782, 15.436], [2.101, 9.288, 13.968], [7.2, 0.3, 10.763], [0.799, 4.648, 13.779], [8.467, 2.598, 15.969], [6.884, 9.197, 15.627], [4.421, 6.792, 12.982], [6.424, 6.209, 16.858], [4.508, 9.648, 17.362], [0.327, -0.04, 18.007], [1.036, 3.162, 16.178], [0.569, 0.101, 12.653], [3.854, 7.606, 15.561], [2.819, 5.477, 14.849]]}, "run_times": ["melt and quench of 2 cells with the learned potential PET-MAD, 64 runs (161 atoms): 2,335 to 5,266 s each on 4 vCPUs (AMD EPYC, Intel Xeon).", "r²SCAN relaxation, 128 runs (161 atoms): 110 to 1,275 s each on 16 vCPUs (AMD EPYC, Intel Xeon).", "HSE06 single point, 4 runs (161 atoms): 382 to 676 s each on 16 vCPUs (AMD EPYC)."]}